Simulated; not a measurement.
{"formula": "Te", "space_group": "P3_121", "property": "dielectric response", "method": {"name": "r²SCAN perturbation theory for the field, and r²SCAN+rVV10 finite displacements for the vibrations, at 0 K", "program": "dft", "known_error": "In our tests against measurements, in r²SCAN, electronic permittivities of main-group and closed-shell compounds were typically 4% too high (65 crystals), and static ones over 40 were from 6 to 130% too high, the largest worst (8, mostly measured at room temperature)."}, "notes": ["In our tests on crystals that have gaps under 1.5 eV and no Pb or Bi, the electronic permittivity was up to 40% off.", "The indices and the reflectance, at normal incidence, hold well below the gap and above the vibrations, and the polarisability is by Clausius and Mossotti's relation. A single permittivity is a mean over directions, and the single index and the reflectance follow from the mean electronic permittivity. The principal indices are listed lowest first, and the birefringence is their spread.", "Tensors have x along a and y in the plane of a and b, and a Born tensor is that of the atom at its site's listed position, with a row for each direction of the field.", "The listed frequencies are harmonic, at Γ and transverse, with each degenerate set given once. Stability away from Γ wasn't calculated.", "The static permittivity is for a cell that keeps its shape, so it leaves out any part from a piezoelectric strain.", "The remaining notes are on the crystal's structure and ground state.", "The ground state's two gaps alone don't show whether spin–orbit coupling has inverted the bands.", "With spin–orbit coupling a gap in r²SCAN+rVV10 is usually too narrow, unless the bands are inverted, so it needn't be nearer the real one than the gap without."], "caution": "Some of these results are doubtful; see the notes after them.", "values": {"static_permittivity": 43.3, "electronic_permittivity": 32.8, "ionic_permittivity": 10.5, "refractive_index": 5.73, "principal_refractive_indices": [5.215, 5.215, 6.631], "birefringence": 1.416, "reflectance_below_the_gap": 0.494, "electronic_polarisability_Å3_per_formula_unit": 7.47, "static_permittivity_tensor": [[38.1, 0, 0], [0, 38.1, 0], [0, 0, 53.6]], "electronic_permittivity_tensor": [[27.2, 0, 0], [0, 27.2, 0], [0, 0, 44.0]], "born_charges_e": [{"site": "Te", "mean": 0.0, "tensor": [[2.38, 0, 0], [0, -2.38, 2.08], [0, 2.6, 0]]}], "infrared_active_frequencies_cm-1": [89, 89, 137], "permittivity_that_each_adds": [7.12, 3.22, 0.15], "other_optical_frequencies_cm-1": [117], "highest_polar_longitudinal_frequency_cm-1": 138}, "measured": ["The measured highest Raman-active phonon that isn't an LO mode is 141 cm⁻¹, at room temperature, by Raman scattering (quoted by Churchill et al., Nanoscale Research Letters, 2017).", "The measured static permittivity is 54, along c (quoted by Cheng et al., arXiv:1904.01927, 2019).", "The measured static permittivity is 33, in the basal plane (quoted by Cheng et al., arXiv:1904.01927, 2019).", "The measured electronic permittivity is 23, in the basal plane (quoted by KnowledgeDoor's Elements Handbook).", "The measured refractive index is 6.246, for light of 10 μm polarised along c, at room temperature (quoted by Durvasula and Murarka, GACIAC HB-84-01, 1984).", "The measured refractive index is 4.796, for light of 10 μm polarised in the basal plane, at room temperature (quoted by Durvasula and Murarka, GACIAC HB-84-01, 1984).", "A measured frequency includes anharmonicity, which a harmonic one leaves out, and a mode that the measurement doesn't see can lie higher.", "A static permittivity can change greatly with temperature where a phonon is soft.", "An index that is measured with visible or near-infrared light lies above its long-wavelength limit, and the more so the nearer the light is to the gap.", "Measured: electronic permittivity 39.5 (trigonal, along c).", "Measured: electronic permittivity 22.9 (trigonal, in the basal plane).", "Measured: highest zone-centre phonon 141 cm⁻¹ (Raman at room temperature).", "Measured: highest zone-centre phonon 141.1 cm⁻¹ (hexagonal (trigonal) tellurium, Raman).", "Measured: highest zone-centre phonon 144 cm⁻¹ (crystalline tellurium (helical chains), Raman spectroscopy).", "Measured: refractive index 4.8 (trigonal, polycrystal, extrapolated to infinite wavelength).", "Measured: size of the birefringence 1.45 (single crystal).", "Measured: static permittivity 39.5 (trigonal).", "Measured: static permittivity 35 (approximate)."], "structure": {"cell": {"a": 4.466, "c": 5.949}, "sites": [["Te", "3a", 0.2649, 0, "1/3"]], "relaxed_in": "r²SCAN+rVV10", "starting_structure": "a measured one from the Crystallography Open Database"}, "ground_state": {"method": "r²SCAN+rVV10", "program": "dft", "energy_above_hull_meV_per_atom": 0, "magnetic_order": "none"}, "notes_on_the_results": {"notes": ["Of the 10.5 that the ions add to the mean permittivity, 7.12 comes from the vibration at 89 cm⁻¹ (kinetic energy 100% Te) and 3.22 from that at 89 cm⁻¹ (100% Te). The polar vibrations' mean frequency, weighted by what each adds and taken over inverse squares, is 89 cm⁻¹.", "Spin–orbit coupling more than halves the gap in r²SCAN+rVV10, so these values, which leave it out, may be far off.", "The remaining notes are on the crystal's structure and ground state.", "Learned potentials relaxed some other structures of this formula and put them higher, and DFT didn't calculate them, so one may still be lower.", "In r²SCAN+rVV10, a gap as narrow as this crystal's is often half the real one, or less."]}, "run_times": {"this_property": ["r²SCAN+rVV10 finite-difference Γ-point phonons with their ground state (3 atoms, 525 k-points): 44 s on 16 vCPUs (Intel Xeon).", "r²SCAN DFPT permittivity and Born charges with their ground state (3 atoms, 525 k-points, 3,360-point k-mesh for the field's response in a reduced basis): 4.3 min on 16 vCPUs (Intel Xeon).", "Together these used 81 vCPU-minutes."]}}